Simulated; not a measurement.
{"property": "adsorption energy", "adsorbate": "SiCl4", "adsorbate_name": "silicon tetrachloride", "adsorbate_formula": "Cl4Si", "surface": "a free sheet of graphene", "series": ["Adsorption of the chlorosilanes on a free sheet of graphene, changing the number of Cl", "Adsorption of the methylchlorosilanes on a free sheet of graphene, changing the number of Cl", "Adsorption of the compounds SiX4 on a free sheet of graphene, changing the ligands", "Adsorption of the compounds MCl4 on a free sheet of graphene, changing the central atom M", "Adsorption of SiCl4 on layered materials, changing the material"], "definition": "The energy of the slab with one adsorbate, less those of the relaxed clean slab and the free adsorbate, so that a negative one means binding. It has no zero-point, thermal or spin–orbit term.", "method": "Plane-wave PAW DFT, with a dipole correction and Gaussian smearing of 0.2 eV, extrapolated to none. r²SCAN+rVV10 relaxed the slabs at a cutoff of 570 eV with a shifted 3×3 mesh. rev-vdW-DF2 and RPBE-D3 are self-consistent single points on those structures, at 510 eV. D3 is the dftd3 library's, with zero damping for RPBE. The free adsorbate is in a box, at Γ with 0.01 eV of smearing. The DFT code's cutoffs are the middle of a smooth edge, and its single points have its search for lower electronic states. The slab's runs have no spin.", "slab": "The sheet has the bulk crystal's lattice, and one atom is held so that it can't drift. Its cell has 50 C, and one adsorbate on one side, which is 0.77 per nm².", "search": "The learned potential PET-MAD with D3 and another learned potential proposed poses from 208 starts and 48 further moves. DFT took a few steps in 7 trials, and went on to relax 3. The search was for the whole molecule, and didn't look for its reactions, whose products may lie much lower. Starts were put in contact, so a barrier may lie between the gas and a structure here.", "known_errors": "Against 9 measured energies of hydrocarbons, N₂ and CO on graphite or graphene, r²SCAN+rVV10 passed our check. It missed them by 0.01 eV on average (3% of their mean), and changes between like cases by 0.02 eV (7%). The other methods' errors in the energies were 6% in rev-vdW-DF2 and 6% in RPBE-D3. None of those adsorbates had Cl or Si, so this case counts as unchecked. In 76 adsorptions of molecules on silicon and, less often, its oxide and nitride, mostly weak ones, the mean differences from our values corrected to CCSD(T) were 8% (0.05 eV) for r²SCAN+rVV10, 10% for rev-vdW-DF2, 12% for ωB97M-V, 15% for RPBE-D3 and 17% for HSE06-D3. In 70 random cases, two searches that were at least as thorough as this one differed by over 0.05 eV in five (by up to 1.2 eV, or about 50%), and in a sixth only one of them found a minimum with the molecule whole. So a lower structure is missed in a few per cent or more. In 25 cases, 1.3 to 2 times the area moved the energy by 0.02 eV on average (1%), and 0.19 at most. In 27 cases on nine crystalline faces, a slab half as thick again moved it by 0.01 eV on average (1%) and 0.08 at most, but on rutile TiO₂(110) the thickness moved it by up to 0.3 eV (12%).", "adsorption_energy_eV": {"r²SCAN+rVV10": -0.38, "rev-vdW-DF2": -0.37, "RPBE-D3": -0.36}, "agreement": "The 3 functionals agree on the sign. They span 0.02 eV, or 5% of r²SCAN+rVV10's value.", "in_r²SCAN+rVV10": {"geometry": {"about": "A bond here is a distance within 0.4 Å of the sum of two covalent radii, or 0.3 Å with H.", "binding": "No atom of it is within bonding distance of the surface, and it has no ordinary hydrogen bond.", "pair_that_comes_nearest_to_a_bond_ang": {"adsorbate Cl to surface C": 3.49}, "height_of_its_lowest_Cl_over_the_outermost_C_ang": 3.36, "its_most_changed_bonds_free_and_adsorbed_ang": {"Si–Cl": [[2.022, 2.023], [2.022, 2.022], [2.022, 2.022], [2.022, 2.022]]}, "largest_move_in_the_slab_but_for_H_ang": {"C": 0.02}, "shortest_distance_to_its_periodic_images_ang": 8.97}, "parts_of_the_energy_eV": {"straining_the_slab": 0.0, "straining_the_adsorbate": 0.0, "joining_the_two_in_those_shapes": -0.38}, "rVV10's_term_within_the_whole_eV": -0.26, "bader_charges_e": {"net_on_the_adsorbate's_atoms": 0.0}, "dipole_of_the_free_adsorbate_debye": 0.0, "work_function_clean_and_covered_eV": [4.27, 4.29], "vibrations": {"about": "Harmonic and unscaled. The slab is fixed. Modes against the surface are rough, and those under 100 cm⁻¹ aren't listed.", "free_per_cm": [614, 611, 611, 416, 218, 218, 218, 145, 145], "adsorbed_per_cm": [614, 607, 607, 416, 218, 218, 216, 147, 147], "change_of_zero_point_energy_on_adsorption_eV": 0.01}, "structure": {"about": "In Å, from the slab's nearest atom, with z along the outward normal.", "cell_ang": [[12.274, 0.0, 0.0], [-6.137, 10.629, 0.0], [0.0, 0.0, 21.0]], "adsorbate": ["Si -2.39 1.43 4.06", "Cl -2.38 1.43 6.08", "Cl -2.39 3.34 3.38", "Cl -0.74 0.47 3.38", "Cl -4.04 0.48 3.39"], "nearest_atoms_of_the_slab": ["C 0.00 0.00 0.00", "C -2.45 4.25 0.01", "C -4.91 0.00 0.01", "C -1.23 3.54 0.00", "C 0.00 1.42 0.00", "C -3.68 -0.71 0.00", "C -4.91 1.42 0.01", "C -1.23 -0.71 0.00", "C -3.68 3.54 0.01", "C -2.45 0.00 0.00", "C -1.23 2.13 0.00", "C -3.68 2.13 0.01", "C -2.45 1.42 0.00"]}}, "orbital_levels_from_the_vacuum_eV": {"about": "An empty level within 1.2 eV of the vacuum is left out.", "r²SCAN+rVV10": {"free_adsorbate": {"highest_filled": -8.47, "lowest_empty": -1.39}}}, "runs_below": "They are those on the slab with its adsorbate, and any that ran out of memory. The references' had like inputs, and are left out with their warnings. The first steps were stopped after six on purpose, which the DFT code can call a failure.", "run_times": ["relaxations with a learned potential, and not DFT (55 atoms): 26 s on one shared H100.", "search for poses with the learned potential PET-MAD-S 1.6.0 and D3 (55 atoms): 886 s on 16 vCPUs (AMD EPYC).", "r²SCAN+rVV10 first steps from several poses in the DFT code, 2 runs (55 atoms): 357 to 494 s each on 8 vCPUs (AMD EPYC, Intel Xeon).", "r²SCAN+rVV10 relaxation, 3 runs (55 atoms): 38 to 283 s each on 8 vCPUs (AMD EPYC).", "r²SCAN+rVV10 forces at displaced structures, for vibrations, in the DFT code (55 atoms): 1,198 s on 8 vCPUs (AMD EPYC).", "r²SCAN+rVV10 single point, 2 runs (55 atoms): 63 to 113 s each on 8 vCPUs (AMD EPYC).", "rev-vdW-DF2 and RPBE single points (55 atoms): 59 s on 8 vCPUs (AMD EPYC)."]}